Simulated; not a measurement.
{"material": "BiScO₃/Sr₀.₅Pb₀.₅Hf₀.₅Ti₀.₅O₃ on Sr₀.₅Pb₀.₅Hf₀.₅Ti₀.₅O₃(001)", "family": "junctions of perovskite oxides", "design": {"substrate": "Sr0.5Pb0.5Hf0.5Ti0.5O3", "face": "001", "first": "BiScO3", "second": "Sr0.5Pb0.5Hf0.5Ti0.5O3"}, "junction": "BiScO₃/Sr₀.₅Pb₀.₅Hf₀.₅Ti₀.₅O₃ on Sr₀.₅Pb₀.₅Hf₀.₅Ti₀.₅O₃(001)", "structure": "perovskite", "substrate": "Sr₀.₅Pb₀.₅Hf₀.₅Ti₀.₅O₃", "face": "(001)", "method": {"program": "dft", "version": "0.2.0 for most permittivities and relaxations of superlattices", "settings": "PAW at 520 eV. Each layer is relaxed in r²SCAN as a strained bulk crystal. Its band edges are those of a dielectric-dependent hybrid, which is PBE0 with its share of exact exchange set once to the inverse of the layer's electronic permittivity in r²SCAN. r²SCAN adds the shifts from a finer k-mesh and from spin–orbit coupling. The potentials at the atoms of an r²SCAN superlattice line up the two layers, whose middles are held while the interfaces relax, and the barriers are the mean of its two interfaces'."}, "check_against_measurements": {"summary": "The barrier for holes was compared with five measured junctions (Schafranek et al., 2011; Treske et al., 2015; Baniecki et al., 2017; Kim et al., 2019; Hoffmann et al., 2026), which are too few for a verdict. Two of the five are photoemission values that their authors think 0.3 and 0.4 eV too small, and two more junctions were left out since laboratories disagree. Its mean error was 0.58 eV in a value, more than the measured values' mean size of 0.34 eV, and 0.43 eV in a change between two junctions, which beats predicting no change (0.73 eV) only through one of the five. Two barriers calculated as 1.1 eV were measured as 0.16 and 0.30 eV, and one calculated as −0.54 eV as 0.15 eV. HSE06, which hadn't been chosen beforehand, did better on the same five, with 0.37 eV in a value and 0.16 eV in a change. The barrier for electrons did worse than predicting no change, with a mean error of 1.2 eV on six junctions, whose values were derived from valence offsets and gaps, or from tunnelling fits that their authors call underestimates (Kim et al., 2017 and 2019; Cho et al., 2021). Alloys and the gaps are unchecked.", "properties": {"barrier for holes": {"bar": "missed, with too few cases, an error in a change of 0.43 eV, against a bar of 0.35 and 0.73 for predicting no change, and an error in a value of 0.58 eV, against a bar of 0.17", "least_change_taken_as_resolved": "0.75 eV"}}, "failed": {"barrier for electrons": "an error in a change of 0.83 eV, against a bar of 0.13 and 0.27 for predicting no change"}}, "warnings": "An alloy is one small ordered cell, the interfaces are undoped, and the atoms don't vibrate. Whether a layer could be grown, or would relax its strain, separate or take another structure, is untested. Each bulk layer keeps a centre of inversion, so a ferroelectric is calculated unpolarised. The superlattice's free planes can polarise. In five junctions with a titanate, barring their moves in the plane changed the r²SCAN line-up by up to 0.05 eV. Relaxed in the DFT code's r²SCAN, eleven alloys' lattice constants lay from 0.1% below to 0.8% above the interpolated ones, so an alloy's strains can be out by that much. Two B cations in equal amounts are in rock-salt order, whose gap may be far from a random alloy's. The layers share an AO plane at one interface and a BO₂ plane at the other, and the barriers are the mean of the two. Those planes leave no charge even where the cations' valences differ, so any electron gas is left out.", "definitions": "The barrier for electrons is the second layer's conduction edge less the first's, and that for holes is the first's valence edge less the second's. Of the four methods, the last is the result, and the only one that the check against measurements speaks of. The substrate only sets the lattice in the plane. Strain is positive under tension, against a lattice that in an alloy is interpolated linearly between calculated ones.", "barriers_from_the_first_layer_into_the_second_eV": {"r²SCAN": {"electrons": -0.797, "holes": -0.013}, "HSE06": {"electrons": -0.56, "holes": -0.029}, "dielectric-dependent hybrid": {"electrons": -0.555, "holes": 0.014}, "that hybrid with spin–orbit coupling": {"electrons": -0.067, "holes": -0.023}}, "calculated_alignment": "between straddling and staggered, as one barrier is under 0.1 eV", "layers": [{"material": "BiScO₃", "is_an_ordered_model_of_an_alloy": false, "strains_along_the_cell_vectors_in_the_plane_percent": [-0.47, -0.47], "principal_strains_in_the_plane_percent": [-0.47, -0.47], "strain_along_the_growth_percent": 0.24, "mean_bonds_A": {"Sc–O": 2.116}, "mean_B_O_B_angles_degrees": {"in the plane": 143.5, "across the plane": 143.3}, "electronic_permittivity_r2scan": 6.05, "share_of_exact_exchange": 0.165, "orbitals_of_the_edges_r2scan": {"valence": {"O 2p": 0.787, "Sc 4s": 0.006, "Sc 3d": 0.021, "Bi 6s": 0.158, "Bi 6p": 0.023}, "conduction": {"O 2s": 0.133, "O 2p": 0.116, "Sc 3s": 0.006, "Sc 4s": 0.013, "Sc 3d": 0.21, "Bi 6p": 0.521}}, "gap_eV": {"r²SCAN": 3.259, "HSE06": 3.894, "dielectric-dependent hybrid": 3.997, "that hybrid with spin–orbit coupling": 3.503}, "structure_before_relaxing_A": {"symbols": ["O", "O", "O", "O", "O", "O", "O", "O", "O", "O", "O", "O", "Sc", "Sc", "Sc", "Sc", "Bi", "Bi", "Bi", "Bi"], "cell": [[5.67, 0.0, 0.0], [0.0, 5.67, 0.0], [0.0, 0.0, 8.079998]], "positions": [[1.27575, 1.55925, -0.201994], [4.11075, 1.27575, 0.201994], [1.55925, 4.39425, -0.201994], [4.39425, 4.11075, 0.201994], [0.283508, 0.0, 2.02], [2.551492, 2.835, 2.02], [1.27575, 1.55925, 4.241993], [4.11075, 1.27575, 3.838005], [1.55925, 4.39425, 4.241993], [4.39425, 4.11075, 3.838005], [-0.283508, 0.0, 6.059999], [3.118508, 2.835, 6.059999], [0.0, 0.0, 0.0], [2.835, 2.835, 0.0], [0.0, 0.0, 4.039999], [2.835, 2.835, 4.039999], [2.835, 0.0, 2.02], [0.0, 2.835, 2.02], [2.835, 0.0, 6.059999], [0.0, 2.835, 6.059999]]}, "structure_after_relaxing_A": {"symbols": ["O", "O", "O", "O", "O", "O", "O", "O", "O", "O", "O", "O", "Sc", "Sc", "Sc", "Sc", "Bi", "Bi", "Bi", "Bi"], "cell": [[5.67, 0.0, 0.0], [0.0, 5.67, 0.0], [0.0, 0.0, 8.076612]], "positions": [[1.065517, 1.748176, 7.625926], [3.900517, 1.086824, 0.450686], [1.769483, 4.583176, 7.625926], [4.604483, 3.921824, 0.450686], [0.646532, 0.172553, 2.019153], [2.188468, 3.007553, 2.019153], [1.065517, 1.748176, 4.488993], [3.900517, 1.086824, 3.58762], [1.769483, 4.583176, 4.488993], [4.604483, 3.921824, 3.58762], [5.023468, -0.172553, 6.057459], [3.481532, 2.662447, 6.057459], [-0.0, -0.0, 0.0], [2.835, 2.835, 0.0], [0.0, -0.0, 4.038306], [2.835, 2.835, 4.038306], [2.881288, -0.201732, 2.019153], [-0.046288, 2.633268, 2.019153], [2.788712, 0.201732, 6.057459], [0.046288, 3.036732, 6.057459]]}}, {"material": "Sr₀.₅Pb₀.₅Hf₀.₅Ti₀.₅O₃", "is_an_ordered_model_of_an_alloy": true, "strains_along_the_cell_vectors_in_the_plane_percent": [0.0, 0.0], "principal_strains_in_the_plane_percent": [-0.0, -0.0], "strain_along_the_growth_percent": -0.02, "mean_bonds_A": {"Hf–O": 2.075, "Ti–O": 1.969}, "mean_B_O_B_angles_degrees": {"in the plane": 165.5, "across the plane": 163.9}, "electronic_permittivity_r2scan": 5.6, "share_of_exact_exchange": 0.179, "orbitals_of_the_edges_r2scan": {"valence": {"O 2p": 0.759, "Pb 6s": 0.236}, "conduction": {"O 2p": 0.015, "Hf 5d": 0.192, "Ti 3d": 0.752, "Pb 6p": 0.037}}, "gap_eV": {"r²SCAN": 2.449, "HSE06": 3.305, "dielectric-dependent hybrid": 3.456, "that hybrid with spin–orbit coupling": 3.413}, "structure_before_relaxing_A": {"symbols": ["O", "O", "O", "O", "O", "O", "O", "O", "O", "O", "O", "O", "Hf", "Ti", "Ti", "Hf", "Sr", "Pb", "Sr", "Pb"], "cell": [[5.67, 0.0, 0.0], [0.0, 5.67, 0.0], [0.0, 0.0, 8.019]], "positions": [[1.27575, 1.55925, -0.200465], [4.11075, 1.27575, 0.200465], [1.55925, 4.39425, -0.200465], [4.39425, 4.11075, 0.200465], [0.283514, 0.0, 2.00475], [2.551486, 2.835, 2.00475], [1.27575, 1.55925, 4.209965], [4.11075, 1.27575, 3.809035], [1.55925, 4.39425, 4.209965], [4.39425, 4.11075, 3.809035], [-0.283514, 0.0, 6.01425], [3.118514, 2.835, 6.01425], [0.0, 0.0, 0.0], [2.835, 2.835, 0.0], [0.0, 0.0, 4.0095], [2.835, 2.835, 4.0095], [2.835, 0.0, 2.00475], [0.0, 2.835, 2.00475], [2.835, 0.0, 6.01425], [0.0, 2.835, 6.01425]]}, "structure_after_relaxing_A": {"symbols": ["O", "O", "O", "O", "O", "O", "O", "O", "O", "O", "O", "O", "Hf", "Ti", "Ti", "Hf", "Sr", "Pb", "Sr", "Pb"], "cell": [[5.67, 0.0, 0.0], [0.0, 5.67, 0.0], [-0.012988, -0.009884, 8.017082]], "positions": [[1.363418, 1.525976, 7.769196], [4.094323, 1.335043, 0.16907], [1.562689, 4.325073, 7.848012], [4.293593, 4.13414, 0.247887], [0.27798, 0.061892, 2.058349], [2.554346, 2.806935, 1.950405], [1.292964, 1.455277, 4.254923], [4.170519, 1.261667, 3.837504], [1.486492, 4.398449, 4.179579], [4.364048, 4.204839, 3.762159], [5.379032, -0.071776, 5.958733], [3.102666, 2.853182, 6.066677], [0.0, -0.0, 0.0], [2.835, 2.835, -0.0], [-0.006494, -0.004942, 4.008541], [2.828506, 2.830058, 4.008541], [2.845168, -0.057618, 2.001721], [-0.032552, 2.787824, 2.006285], [2.811843, 0.047734, 6.015361], [0.019563, 2.872292, 6.010798]]}}], "superlattice": {"thicknesses_A": {"BiScO₃": 22.2, "Sr₀.₅Pb₀.₅Hf₀.₅Ti₀.₅O₃": 26.1}, "atoms_held": [1, 3, 6, 8, 11, 14, 17, 20, 23, 26, 29, 31, 34, 36, 39, 42, 45, 48, 51, 53, 56, 59, 63, 66, 70, 73, 76, 79, 82, 85, 89, 92, 95, 98, 102, 105, 108, 111, 115, 118], "structure_before_relaxing_A": {"symbols": ["O", "O", "O", "O", "O", "O", "O", "O", "O", "O", "O", "O", "O", "O", "O", "O", "O", "O", "O", "O", "O", "O", "O", "O", "O", "O", "O", "O", "O", "O", "O", "O", "O", "Sc", "Sc", "Sc", "Sc", "Sc", "Sc", "Sc", "Sc", "Sc", "Sc", "Sc", "Bi", "Bi", "Bi", "Bi", "Bi", "Bi", "Bi", "Bi", "Bi", "Bi", "Bi", "O", "O", "O", "O", "O", "O", "O", "O", "O", "O", "O", "O", "O", "O", "O", "O", "O", "O", "O", "O", "O", "O", "O", "O", "O", "O", "O", "O", "O", "O", "O", "O", "O", "O", "O", "O", "O", "O", "O", "Hf", "Hf", "Hf", "Ti", "Ti", "Ti", "Ti", "Ti", "Ti", "Ti", "Hf", "Hf", "Hf", "Sr", "Sr", "Sr", "Pb", "Pb", "Pb", "Sr", "Sr", "Sr", "Sr", "Pb", "Pb", "Pb"], "cell": [[5.67, 0.0, 0.0], [0.0, 5.67, 0.0], [-0.042211, -0.032123, 48.2662]], "positions": [[1.023306, 1.716053, 47.815513], [1.065517, 1.748176, 7.625926], [1.065517, 1.748176, 15.702538], [3.900517, 1.086824, 8.527298], [3.900517, 1.086824, 16.60391], [1.727272, 4.551053, 47.815513], [1.769483, 4.583176, 7.625926], [1.769483, 4.583176, 15.702538], [4.604483, 3.921824, 8.527298], [4.604483, 3.921824, 16.60391], [0.646532, 0.172553, 2.019153], [0.646532, 0.172553, 10.095765], [0.646532, 0.172553, 18.172377], [2.188468, 3.007553, 2.019153], [2.188468, 3.007553, 10.095765], [2.188468, 3.007553, 18.172377], [1.065517, 1.748176, 4.488993], [1.065517, 1.748176, 12.565605], [1.065517, 1.748176, 20.642217], [3.900517, 1.086824, 3.58762], [3.900517, 1.086824, 11.664232], [3.900517, 1.086824, 19.740844], [1.769483, 4.583176, 4.488993], [1.769483, 4.583176, 12.565605], [1.769483, 4.583176, 20.642217], [4.604483, 3.921824, 3.58762], [4.604483, 3.921824, 11.664232], [4.604483, 3.921824, 19.740844], [5.023468, 5.497447, 6.057459], [5.023468, 5.497447, 14.134071], [3.481532, 2.662447, 6.057459], [3.481532, 2.662447, 14.134071], [3.481532, 2.662447, 22.210683], [0.0, 0.0, -0.0], [0.0, 0.0, 8.076612], [0.0, 0.0, 16.153224], [2.835, 2.835, 8.076612], [2.835, 2.835, 16.153224], [0.0, 0.0, 4.038306], [0.0, 0.0, 12.114918], [0.0, 0.0, 20.19153], [2.835, 2.835, 4.038306], [2.835, 2.835, 12.114918], [2.835, 2.835, 20.19153], [2.881288, 5.468268, 2.019153], [2.881288, 5.468268, 10.095765], [2.881288, 5.468268, 18.172377], [5.623712, 2.633268, 2.019153], [5.623712, 2.633268, 10.095765], [5.623712, 2.633268, 18.172377], [2.788712, 0.201732, 6.057459], [2.788712, 0.201732, 14.134071], [0.046288, 3.036732, 6.057459], [0.046288, 3.036732, 14.134071], [0.046288, 3.036732, 22.210683], [1.373159, 1.533389, 23.967067], [1.360171, 1.523505, 31.984149], [1.347183, 1.513621, 40.001231], [4.091076, 1.332572, 24.384023], [4.078088, 1.322688, 32.401105], [4.0651, 1.312804, 40.418187], [4.094323, 1.335043, 0.16907], [1.57243, 4.332486, 24.045883], [1.559442, 4.322602, 32.062965], [1.546454, 4.312718, 40.080047], [4.290346, 4.131669, 24.46284], [4.277358, 4.121785, 32.479922], [4.26437, 4.111901, 40.497004], [4.293593, 4.13414, 0.247887], [0.274733, 0.059421, 26.273302], [0.261745, 0.049537, 34.290384], [0.248757, 0.039653, 42.307466], [2.551099, 2.804464, 26.165358], [2.538111, 2.79458, 34.18244], [2.525123, 2.784696, 42.199522], [1.289717, 1.452806, 28.469876], [1.276729, 1.442922, 36.486958], [1.263741, 1.433038, 44.50404], [4.167272, 1.259196, 28.052457], [4.154284, 1.249312, 36.069539], [4.141296, 1.239428, 44.086621], [1.483245, 4.395978, 28.394532], [1.470257, 4.386094, 36.411614], [1.457269, 4.37621, 44.428696], [4.360801, 4.202368, 27.977112], [4.347813, 4.192484, 35.994194], [4.334825, 4.1826, 44.011276], [5.388773, 5.605637, 22.156604], [5.375785, 5.595753, 30.173686], [5.362797, 5.585869, 38.190768], [5.349809, 5.575985, 46.20785], [3.099419, 2.850711, 30.28163], [3.086431, 2.840827, 38.298712], [3.073443, 2.830943, 46.315794], [-0.003247, -0.002471, 24.214953], [-0.016235, -0.012355, 32.232035], [-0.029223, -0.022239, 40.249117], [2.831753, 2.832529, 24.214953], [2.818765, 2.822645, 32.232035], [2.805777, 2.812761, 40.249117], [2.835, 2.835, -0.0], [-0.009741, -0.007413, 28.223494], [-0.022729, -0.017297, 36.240576], [-0.035717, -0.027181, 44.257658], [2.825259, 2.827587, 28.223494], [2.812271, 2.817703, 36.240576], [2.799283, 2.807819, 44.257658], [2.841921, 5.609911, 26.216674], [2.828933, 5.600027, 34.233756], [2.815945, 5.590143, 42.250838], [5.634201, 2.785353, 26.221238], [5.621213, 2.775469, 34.23832], [5.608225, 2.765585, 42.255402], [2.821584, 0.055147, 22.213232], [2.808596, 0.045263, 30.230314], [2.795608, 0.035379, 38.247396], [2.78262, 0.025495, 46.264478], [0.016316, 2.869821, 30.225751], [0.003328, 2.859937, 38.242833], [-0.00966, 2.850053, 46.259915]]}, "structure_after_relaxing_A": {"symbols": ["O", "O", "O", "O", "O", "O", "O", "O", "O", "O", "O", "O", "O", "O", "O", "O", "O", "O", "O", "O", "O", "O", "O", "O", "O", "O", "O", "O", "O", "O", "O", "O", "O", "Sc", "Sc", "Sc", "Sc", "Sc", "Sc", "Sc", "Sc", "Sc", "Sc", "Sc", "Bi", "Bi", "Bi", "Bi", "Bi", "Bi", "Bi", "Bi", "Bi", "Bi", "Bi", "O", "O", "O", "O", "O", "O", "O", "O", "O", "O", "O", "O", "O", "O", "O", "O", "O", "O", "O", "O", "O", "O", "O", "O", "O", "O", "O", "O", "O", "O", "O", "O", "O", "O", "O", "O", "O", "O", "O", "Hf", "Hf", "Hf", "Ti", "Ti", "Ti", "Ti", "Ti", "Ti", "Ti", "Hf", "Hf", "Hf", "Sr", "Sr", "Sr", "Pb", "Pb", "Pb", "Sr", "Sr", "Sr", "Sr", "Pb", "Pb", "Pb"], "cell": [[5.67, 0.0, 0.0], [0.0, 5.67, 0.0], [-0.042211, -0.032123, 48.2662]], "positions": [[1.299055, 1.611745, 48.025635], [1.065517, 1.748176, 7.625926], [1.047739, 1.765401, 15.718506], [3.900517, 1.086824, 8.527298], [3.906875, 1.098451, 16.624372], [1.782182, 4.477313, 48.123045], [1.769483, 4.583176, 7.625926], [1.759569, 4.586403, 15.689239], [4.604483, 3.921824, 8.527298], [4.607223, 3.931832, 16.616313], [0.595439, 0.117445, 2.024505], [0.646532, 0.172553, 10.095765], [0.6383, 0.248305, 18.141442], [2.384704, 3.038198, 1.983674], [2.188468, 3.007553, 10.095765], [2.203109, 2.959395, 18.147173], [1.134842, 1.718798, 4.504067], [1.065517, 1.748176, 12.565605], [1.033404, 1.783447, 20.575095], [4.099288, 1.231064, 3.47356], [3.900517, 1.086824, 11.664232], [3.882991, 1.070883, 19.780365], [1.823209, 4.593448, 4.439911], [1.769483, 4.583176, 12.565605], [1.74291, 4.591878, 20.443299], [4.617592, 3.925858, 3.619974], [4.604483, 3.921824, 11.664232], [4.666289, 3.846896, 19.993344], [5.028083, 5.493546, 6.054115], [5.023468, 5.497447, 14.134071], [3.494649, 2.650718, 6.065091], [3.481532, 2.662447, 14.134071], [3.317382, 2.792488, 22.246231], [0.04354, -0.091017, 0.018001], [0.0, -0.0, 8.076612], [-0.019189, -0.002964, 16.131958], [2.835, 2.835, 8.076612], [2.850251, 2.849697, 16.151954], [0.006565, -0.010488, 4.026461], [0.0, 0.0, 12.114918], [0.051058, 0.032338, 20.171912], [2.857332, 2.813968, 4.038383], [2.835, 2.835, 12.114918], [2.750577, 2.848151, 20.189577], [2.76633, 5.299007, 1.877391], [2.881288, 5.468268, 10.095765], [2.852104, 5.505035, 18.221225], [5.431305, 2.549397, 2.04276], [5.623712, 2.633268, 10.095765], [5.65932, 2.591885, 18.170474], [2.776558, 0.181482, 6.063249], [2.788712, 0.201732, 14.134071], [0.043565, 3.017546, 6.030514], [0.046288, 3.036732, 14.134071], [-0.154278, 3.157395, 22.027817], [1.412564, 1.552758, 23.952483], [1.360171, 1.523505, 31.984149], [1.353122, 1.520368, 40.020935], [4.114661, 1.333257, 24.442879], [4.078088, 1.322688, 32.401105], [4.090256, 1.354586, 40.434334], [4.0608, 1.302209, 0.354734], [1.63026, 4.35791, 24.012568], [1.559442, 4.322602, 32.062965], [1.53528, 4.317949, 40.076585], [4.342766, 4.127343, 24.490885], [4.277358, 4.121785, 32.479922], [4.228921, 4.157439, 40.482513], [4.455207, 3.998157, 0.432898], [0.312372, -0.075351, 26.285289], [0.261745, 0.049537, 34.290384], [0.247922, 0.12223, 42.312364], [2.589192, 2.828604, 26.161291], [2.538111, 2.79458, 34.18244], [2.530795, 2.812821, 42.211654], [1.376822, 1.346755, 28.457746], [1.276729, 1.442922, 36.486958], [1.33068, 1.440107, 44.501525], [4.225821, 1.282431, 28.056716], [4.154284, 1.249312, 36.069539], [4.233291, 1.392157, 44.06426], [1.421659, 4.300565, 28.450407], [1.470257, 4.386094, 36.411614], [1.416647, 4.388913, 44.436936], [4.314318, 4.227273, 27.976207], [4.347813, 4.192484, 35.994194], [4.237153, 4.344448, 44.076883], [5.308966, 5.470954, 22.214958], [5.369745, 5.552465, 30.177662], [5.362797, 5.585869, 38.190768], [5.353292, 5.774984, 46.223431], [3.112133, 2.847901, 30.284332], [3.086431, 2.840827, 38.298712], [3.094111, 2.809246, 46.352065], [0.00516, 0.087935, 24.246649], [-0.016235, -0.012355, 32.232035], [-0.028827, -0.036483, 40.251361], [2.808116, 2.884173, 24.236441], [2.818765, 2.822645, 32.232035], [2.813045, 2.831164, 40.251634], [2.787436, 2.770365, 0.000437], [-0.000341, 0.033899, 28.233664], [-0.022729, -0.017297, 36.240576], [-0.034014, -0.068246, 44.292814], [2.81907, 2.833313, 28.230388], [2.812271, 2.817703, 36.240576], [2.804625, 2.833347, 44.260339], [2.854925, 5.655678, 26.229493], [2.828933, 5.600027, 34.233756], [2.816582, 5.624286, 42.251961], [5.577845, 2.974354, 26.21227], [5.621213, 2.775469, 34.23832], [5.628014, 2.634798, 42.261728], [2.806411, 0.193268, 22.242149], [2.811905, 0.037901, 30.2375], [2.795608, 0.035379, 38.247396], [2.80515, 0.019801, 46.225161], [0.012119, 2.938005, 30.219032], [0.003328, 2.859937, 38.242833], [-0.031031, 2.597313, 46.259918]]}}, "run_times": ["r²SCAN relaxation of a strained layer in the DFT code, 4 runs (20 atoms): 52 to 84 s each on 16 vCPUs (AMD EPYC, Intel Xeon).", "r²SCAN bands and permittivity of a strained layer in the DFT code, 2 runs (20 atoms): 122 to 281 s each on 16 vCPUs (Intel Xeon).", "r²SCAN, HSE06, dielectric-dependent hybrid and spin–orbit levels of a strained layer in the DFT code, 2 runs (20 atoms): 169 to 449 s each on 16 vCPUs (Intel Xeon).", "r²SCAN relaxation of the superlattice (120 atoms): 620 s on 16 vCPUs (Intel Xeon)."]}